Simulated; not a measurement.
{"material": "amorphous SiO₂/largely crystalline HfO₂ with an oxide layer of 50% Ag and 50% Lu, at 10.9×10¹⁴ cations/cm²", "family": "thinner and thicker dipole layers between amorphous silica and largely crystalline hafnia", "design": {"dopant": "Lu", "codopant": "Ag", "share": 50, "cations": 12}, "added_cations_1e14_per_cm2": {"Ag": 5.44, "Lu": 5.44}, "method": "Learned potentials made this structure. NEP89 quenched the two films, and PET-MAD relaxed them, and then, with every mass set to 25 u, melted the middle of the stack at 5000 K, held it at 3200 K for 4.5 ps, cooled it to 1400 K in 9 ps and then to 100 K, and relaxed it. r²SCAN at 500 eV (PAW, Γ point, dipole correction) then relaxed it for up to 12 steps, towards 0.12 eV/Å. Atoms tagged 0 stayed where the potentials put them, and those tagged 2 moved as one body. The undoped stacks' and crystalline oxides' values were calculated beforehand in the DFT code, with the same PAW files. A threshold shift is the vacuum step of a blank, which is the same stack with a layer of HfO₂, less this stack's. The blank's layer has as many cations as this one. What HSE06 adds to the blank is taken from a blank with eight. No cell was tested for whether bonds still join the silica to the hafnia.", "check_against_measurements": "At this dose the method failed its check. With La, Al and Y, mean shifts from the blank were 0.37 V off, where predicting no shift gives 0.29, though the three came out in the measured order. From the stack with no layer, which wasn't the check's zero, they were 0.20 V off. The measured values were interpolated or scaled from other doses, and the other elements and quantities are unchecked at this one. No measured shift was compared for Ag. No measured shift was compared for Lu.", "limits": "There is no silicon channel, gate metal or fixed charge, and the layer was put at the interface by hand. The potentials have no explicit long-range electrostatics. PET-MAD's energies favour large dipoles more than r²SCAN's do, so it probably exaggerates differences between layers. The slab's free faces can set its gap. The melt's height is fixed by an assumed volume for each oxide, which the added thickness mostly repeats.", "note": "This is one small glass. Its step scatters from glass to glass by 0.6 to 1.2 V, depending on the layer, so only the mean of many is a prediction. A state's shares are as the DFT code divides it among the atoms, and another division would give other shares.", "zero_of_the_shifts": "The blank only adds HfO₂ to HfO₂, which should shift nothing, yet its vacuum step lies 0.41 ± 0.05 V from that of the stack with no layer, for an unknown cause. So the zero of these shifts is unsure by about that much, and those from the blank were mostly more negative than the measured ones.", "threshold_shift_of_all_cells_V": {"mean": -1.001, "standard_error": 0.092, "cells": 122, "mean_from_the_stack_with_no_layer": -0.573}, "r2SCAN": {"vacuum_step_hafnia_less_silica_eV": 0.471, "slab_gap_eV": 2.087, "highest_filled_state_shares": {"O": 0.53, "Si": 0.0, "Hf": 0.02, "Ag": 0.43, "Lu": 0.02}, "lowest_empty_state_shares": {"O": 0.42, "Si": 0.04, "Hf": 0.01, "Ag": 0.49, "Lu": 0.02}, "threshold_shift_V": -2.453, "largest_force_left_eV_per_angstrom": 0.065, "dopants": {"Ag": {"effective_coordination_number": 3.13, "oxygen_bond_angstrom": 2.32, "share_of_its_oxygens_on_Si": 0.78, "share_of_its_oxygens_on_Hf": 0.28}, "Lu": {"effective_coordination_number": 5.0, "oxygen_bond_angstrom": 2.184, "share_of_its_oxygens_on_Si": 0.54, "share_of_its_oxygens_on_Hf": 0.54}}, "Si_O_Si_bridges": 42, "oxygens_on_one_Si": 13, "O_O_bonds": 0}, "structure_from_the_learned_potentials": {"cell_angstrom": [10.5, 10.5, 30.0], "elements": "O O O O Si O Si O O O O O Si O O Si Si Si O Si Si O O O Si O Si O O Si O O O Si O O O O O Si Si O O Si O O O O O Si Si O O O O O O Si Si O Si O O O Si Si O O Si O O Si O O Hf Hf O O O O O O O O O Hf Hf O Hf O Hf Hf Hf Hf O O Hf O Hf O O O O O O O O Hf Hf O Hf Hf Hf O O O Hf O O O O O O Hf O Hf O O O O O O Hf Hf O O O Hf O O O O Hf Hf Ag O O O Ag O O Lu O Ag Lu Lu O O Ag Ag Lu O O Ag O O Lu Lu", "tags": "101100001101111010111001000011101101111100010001011101000000111001010010112112121122211212111222212212111212222211222221211211111212212111122212111111111111111111111111", "positions_angstrom": [[3.873, 8.659, 10.026], [8.443, 6.073, 7.905], [6.904, 5.404, 12.245], [5.084, 10.13, 11.861], [9.724, 2.888, 8.386], [2.887, 0.908, 8.091], [4.263, 3.494, 7.059], [10.034, 6.24, 5.895], [0.72, 8.963, 10.283], [10.138, 0.365, 11.646], [4.219, 4.968, 6.392], [8.885, 6.152, 10.552], [3.627, 1.764, 9.3], [7.806, 4.173, 16.808], [1.624, 5.937, 13.133], [7.697, 0.242, 5.916], [9.256, 3.649, 13.631], [8.454, 5.959, 6.272], [5.118, 2.554, 11.91], [3.53, 2.954, 11.975], [6.908, 4.358, 15.482], [3.634, 6.554, 8.254], [2.22, 6.694, 6.089], [7.421, 1.116, 11.34], [1.938, 1.7, 7.004], [7.77, 4.581, 5.682], [6.352, 8.117, 6.176], [4.83, 7.526, 6.032], [7.39, 4.2, 9.504], [6.034, 0.446, 10.766], [9.229, 2.696, 12.303], [3.028, 2.708, 6.303], [8.911, 8.832, 9.073], [8.575, 5.222, 9.261], [8.655, 2.882, 7.199], [9.326, 1.934, 9.671], [3.907, 5.769, 14.042], [3.679, 4.601, 11.795], [2.842, 2.187, 10.661], [9.04, 1.514, 11.222], [7.491, 9.409, 8.559], [9.236, 10.458, 5.473], [0.541, 7.594, 7.99], [0.809, 9.719, 11.751], [6.641, 9.567, 5.444], [3.904, 3.24, 8.651], [10.012, 4.357, 9.021], [6.671, 9.707, 9.904], [6.643, 8.289, 7.759], [3.886, 7.027, 9.777], [8.337, 6.058, 12.103], [2.431, 10.118, 11.792], [7.672, 0.173, 7.55], [8.548, 7.517, 12.771], [0.144, 10.117, 7.757], [0.609, 8.67, 5.589], [5.844, 3.1, 6.888], [0.024, 8.908, 8.838], [0.727, 7.261, 6.39], [7.322, 1.73, 5.364], [3.16, 6.129, 12.56], [2.657, 2.701, 13.268], [2.708, 6.524, 10.816], [1.306, 0.767, 5.832], [0.179, 10.134, 6.127], [3.745, 9.165, 11.578], [0.671, 2.4, 7.805], [9.411, 5.181, 12.986], [3.73, 6.478, 6.656], [7.495, 7.1, 5.63], [5.085, 1.14, 9.644], [7.357, 3.101, 6.27], [10.013, 5.474, 21.026], [4.514, 1.777, 20.922], [7.428, 7.094, 24.208], [6.962, 4.194, 20.72], [3.787, 7.84, 12.56], [8.575, 1.845, 24.636], [6.138, 3.32, 19.178], [8.902, 3.596, 22.823], [1.945, 2.379, 20.162], [2.127, 4.984, 20.622], [3.325, 5.341, 24.633], [0.928, 3.592, 22.63], [0.889, 8.844, 24.588], [4.082, 10.418, 20.051], [1.851, 2.133, 18.068], [8.577, 8.843, 24.636], [0.271, 3.65, 20.429], [6.176, 3.597, 22.623], [0.696, 5.869, 17.575], [5.728, 9.773, 16.795], [4.486, 6.224, 16.025], [7.428, 3.595, 24.209], [3.331, 8.848, 24.632], [6.135, 8.846, 24.577], [4.767, 8.847, 23.103], [0.69, 8.877, 13.129], [10.019, 8.845, 23.114], [3.33, 1.845, 24.632], [3.505, 3.554, 18.365], [3.647, 3.595, 22.815], [3.483, 0.871, 18.306], [0.002, 3.542, 14.6], [2.47, 2.504, 16.175], [3.651, 7.095, 22.823], [3.716, 7.011, 19.561], [4.767, 1.847, 23.102], [7.431, 0.093, 24.209], [0.886, 1.846, 24.591], [10.018, 1.846, 23.115], [2.18, 3.593, 24.213], [0.547, 0.058, 20.416], [0.43, 0.772, 18.551], [8.9, 7.098, 22.818], [6.13, 5.346, 24.58], [2.18, 7.095, 24.213], [6.177, 7.093, 22.621], [0.93, 7.098, 22.629], [4.976, 5.062, 20.979], [3.65, 0.097, 22.816], [5.363, 3.872, 15.711], [2.531, 5.648, 16.474], [2.185, 0.094, 24.214], [9.288, 6.097, 18.305], [5.688, 7.438, 19.673], [0.608, 3.917, 18.328], [4.972, 8.852, 21.029], [10.141, 1.768, 21.065], [0.883, 5.349, 24.581], [7.64, 8.07, 18.989], [8.573, 5.347, 24.632], [4.764, 5.344, 23.105], [9.105, 7.11, 20.016], [6.134, 1.848, 24.576], [5.152, 9.276, 18.634], [10.349, 6.619, 15.91], [3.696, 3.604, 20.282], [7.285, 8.782, 16.164], [8.903, 0.095, 22.823], [0.929, 0.094, 22.633], [6.178, 0.094, 22.623], [2.164, 6.989, 20.614], [10.014, 5.348, 23.108], [6.743, 8.118, 14.118], [6.54, 1.087, 17.441], [7.32, 6.093, 20.4], [9.995, 8.868, 20.862], [1.187, 5.305, 9.999], [5.67, 6.538, 17.734], [8.681, 3.454, 19.906], [7.856, 2.612, 18.164], [0.89, 7.152, 19.117], [2.631, 8.596, 14.604], [7.719, 6.876, 17.084], [2.055, 4.105, 14.791], [7.745, 3.557, 14.29], [2.31, 9.559, 20.389], [5.715, 1.663, 13.914], [2.859, 0.798, 14.486], [10.449, 7.017, 13.874], [5.288, 6.396, 10.208], [4.775, 0.574, 15.574], [6.548, 7.906, 11.389], [6.673, 5.968, 15.288], [4.404, 8.189, 15.821], [5.794, 4.423, 10.845], [4.713, 2.298, 17.065]]}, "structure_after_r2SCAN": {"cell_angstrom": [10.5, 10.5, 30.0], "elements": "O O O O Si O Si O O O O O Si O O Si Si Si O Si Si O O O Si O Si O O Si O O O Si O O O O O Si Si O O Si O O O O O Si Si O O O O O O Si Si O Si O O O Si Si O O Si O O Si O O Hf Hf O O O O O O O O O Hf Hf O Hf O Hf Hf Hf Hf O O Hf O Hf O O O O O O O O Hf Hf O Hf Hf Hf O O O Hf O O O O O O Hf O Hf O O O O O O Hf Hf O O O Hf O O O O Hf Hf Ag O O O Ag O O Lu O Ag Lu Lu O O Ag Ag Lu O O Ag O O Lu Lu", "tags": "101100001101111010111001000011101101111100010001011101000000111001010010112112121122211212111222212212111212222211222221211211111212212111122212111111111111111111111111", "positions_angstrom": [[3.91, 8.657, 9.992], [8.443, 6.073, 7.905], [6.904, 5.355, 12.18], [5.091, 10.142, 11.827], [9.724, 2.888, 8.386], [2.887, 0.908, 8.091], [4.263, 3.494, 7.059], [10.034, 6.24, 5.895], [0.732, 8.956, 10.264], [10.153, 0.362, 11.6], [4.219, 4.968, 6.392], [8.878, 6.153, 10.534], [3.643, 1.751, 9.282], [7.943, 4.215, 16.571], [1.617, 5.94, 13.043], [7.697, 0.242, 5.916], [9.288, 3.638, 13.541], [8.454, 5.959, 6.272], [5.124, 2.489, 11.809], [3.534, 2.911, 11.913], [6.95, 4.341, 15.309], [3.634, 6.554, 8.254], [2.22, 6.694, 6.089], [7.441, 1.142, 11.334], [1.938, 1.7, 7.004], [7.77, 4.581, 5.682], [6.352, 8.117, 6.176], [4.83, 7.526, 6.032], [7.4, 4.179, 9.456], [6.033, 0.5, 10.768], [9.32, 2.735, 12.182], [3.028, 2.708, 6.303], [8.91, 8.818, 9.058], [8.579, 5.216, 9.255], [8.655, 2.882, 7.199], [9.32, 1.903, 9.623], [3.933, 5.7, 13.916], [3.66, 4.548, 11.688], [2.826, 2.138, 10.617], [9.061, 1.507, 11.183], [7.491, 9.409, 8.559], [9.236, 10.458, 5.473], [0.541, 7.594, 7.99], [0.834, 9.73, 11.723], [6.641, 9.567, 5.444], [3.904, 3.24, 8.651], [10.012, 4.357, 9.021], [6.696, 9.76, 9.898], [6.643, 8.289, 7.759], [3.91, 7.029, 9.766], [8.314, 6.057, 12.088], [2.451, 10.117, 11.729], [7.672, 0.173, 7.55], [8.502, 7.512, 12.749], [0.144, 10.117, 7.757], [0.609, 8.67, 5.589], [5.844, 3.1, 6.888], [0.024, 8.908, 8.838], [0.727, 7.261, 6.39], [7.322, 1.73, 5.364], [3.162, 6.114, 12.498], [2.686, 2.648, 13.209], [2.726, 6.523, 10.783], [1.306, 0.767, 5.832], [0.179, 10.134, 6.127], [3.767, 9.169, 11.548], [0.671, 2.4, 7.805], [9.415, 5.187, 12.942], [3.73, 6.478, 6.656], [7.495, 7.1, 5.63], [5.105, 1.131, 9.581], [7.357, 3.101, 6.27], [10.03, 5.425, 20.783], [4.577, 1.773, 20.665], [7.469, 7.055, 23.942], [6.933, 4.078, 20.382], [3.804, 7.839, 12.512], [8.617, 1.805, 24.37], [6.303, 3.212, 18.731], [8.943, 3.557, 22.557], [1.935, 2.291, 19.971], [2.102, 5.005, 20.374], [3.367, 5.302, 24.367], [0.969, 3.552, 22.364], [0.93, 8.805, 24.322], [4.148, 10.367, 19.846], [1.928, 2.074, 17.868], [8.618, 8.803, 24.37], [0.257, 3.603, 20.198], [6.218, 3.557, 22.357], [0.71, 5.825, 17.424], [5.932, 9.759, 16.646], [4.537, 6.156, 15.924], [7.469, 3.555, 23.943], [3.373, 8.809, 24.366], [6.176, 8.807, 24.311], [4.809, 8.807, 22.837], [0.703, 8.894, 13.088], [10.06, 8.806, 22.848], [3.372, 1.806, 24.366], [3.553, 3.51, 18.231], [3.688, 3.555, 22.549], [3.557, 0.842, 18.124], [0.014, 3.502, 14.527], [2.517, 2.502, 16.01], [3.693, 7.056, 22.557], [3.749, 6.99, 19.304], [4.808, 1.807, 22.836], [7.472, 0.054, 23.943], [0.928, 1.807, 24.325], [10.06, 1.806, 22.849], [2.222, 3.554, 23.947], [0.593, 0.028, 20.17], [0.459, 0.737, 18.293], [8.941, 7.058, 22.552], [6.172, 5.306, 24.314], [2.222, 7.055, 23.948], [6.219, 7.054, 22.355], [0.971, 7.058, 22.363], [5.001, 4.985, 20.679], [3.692, 0.058, 22.55], [5.434, 3.821, 15.601], [2.548, 5.621, 16.312], [2.227, 0.055, 23.948], [9.332, 6.006, 18.166], [5.739, 7.354, 19.465], [0.622, 3.839, 18.11], [5.002, 8.781, 20.788], [10.134, 1.707, 20.799], [0.924, 5.31, 24.315], [7.681, 8.003, 18.784], [8.614, 5.308, 24.366], [4.806, 5.305, 22.839], [9.121, 7.058, 19.841], [6.176, 1.808, 24.31], [5.244, 9.251, 18.431], [10.302, 6.622, 15.806], [3.584, 3.59, 20.155], [7.401, 8.692, 15.932], [8.945, 0.055, 22.557], [0.971, 0.054, 22.368], [6.22, 0.055, 22.357], [2.206, 7.038, 20.371], [10.056, 5.309, 22.842], [6.412, 8.108, 13.959], [6.822, 1.014, 17.23], [7.34, 5.98, 20.158], [10.04, 8.842, 20.615], [1.186, 5.238, 10.094], [5.754, 6.432, 17.553], [8.721, 3.427, 19.67], [8.163, 2.559, 17.855], [0.93, 7.16, 18.878], [2.659, 8.573, 14.62], [7.832, 6.799, 16.868], [2.078, 4.09, 14.689], [7.752, 3.488, 14.119], [2.359, 9.498, 20.139], [5.775, 1.697, 13.875], [2.942, 0.761, 14.515], [10.435, 7.043, 13.798], [5.308, 6.374, 10.17], [4.907, 0.569, 15.515], [6.602, 7.9, 11.258], [6.701, 5.932, 15.075], [4.523, 8.109, 15.656], [5.789, 4.388, 10.79], [4.946, 2.293, 17.103]]}, "run_times": ["melt and quench of 2 cells with the learned potential PET-MAD, 64 runs (168 atoms): 2,308 to 5,326 s each on 4 vCPUs (AMD EPYC, Intel Xeon).", "r²SCAN relaxation, 125 runs (168 atoms): 147 to 1,434 s each on 16 vCPUs (AMD EPYC, Intel Xeon).", "HSE06 single point, 4 runs (168 atoms): 546 to 1,213 s each on 16 vCPUs (AMD EPYC, Intel Xeon)."]}